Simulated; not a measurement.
{"film": "amorphous In–Ga–Zn oxide (In:Ga:Zn = 1:4:1)", "defect": "one added H", "method": "Plane-wave PAW DFT in VASP 6.6.1, with the potentials In_d, Ga_d_GW, Zn, O and H, at 450 eV, in a periodic amorphous cell of about 72 metal atoms, made self-consistent at the one k-point (¼, ¼, ¼). Each run begins with a rough one in PBEsol, which in a charged cell gives a BRMIX warning, as it starts from neutral atoms. Every run is a single point at a structure that r²SCAN relaxed in our DFT code, in a cell that a learned potential had quenched. A defect's structure is a minimum from a search about one site. It needn't be the lowest there, nor its charge the stable one. The cell has one defect for about 100 O, and a uniform background cancels any charge. Its O are matched to the perfect film's by the least movement, which also names any vacant site, and a distance from the defect is from the nearest of that site and its H. r²SCAN and LAK are meta-GGAs, and HSE06 is a screened hybrid. A quadrupole coupling, as NMR sees it, is C_Q = eQV_zz/h, where V_zz is the largest principal value in size of the electric field gradient at the nucleus, with the atoms at rest and no spin. η is that tensor's asymmetry, from 0 to 1, and near 1 the sign of C_Q means little. Q is 2.85783 for ²H, −25.58 for ¹⁷O, 772 for ¹¹⁵In, 107 for ⁷¹Ga and 122 for ⁶⁷Zn, in mb (Pyykkö, Mol. Phys. 116, 1328, 2018), the last good to 8%. The cores are frozen, so their polarisation is left out. The atoms described are any H, any hydroxyl's O, the nearest metal to any H on metal and, where electrons are trapped, the nearby metal or pair of metals whose spheres gain most s electrons in r²SCAN. Beside an H, those must also match the metals that hold the electrons in our DFT code. If that leaves no O or no metal, the most changed one is added, which is that within 4 Å whose 1s level the defect moves most, up or down. In, Ga and Zn count as bonded to O within 2.65, 2.35 and 2.5 Å, and to H within 2.45, 2.2 and 2.25, and H to O within 1.3.", "film's_making": "The film is modelled by 8 cubic, periodic and stoichiometric cells of 174 atoms, with no surface and no hydrogen of their own. A learned potential cooled each from a melt, at 10 K/ps from 1,900 to 700 K, at no pressure. r²SCAN relaxed the cells to zero pressure, though a cube keeps a shear stress of about 1 GPa, and aged them: it put a vacancy (neutral, and +2) or a proton at each O, or a hydride beside each metal atom, relaxed, undid that and relaxed again, and kept any form that was over 0.04 eV lower with no O–O or metal–metal bond. A wider search can still find lower ones. A sputtered or ALD film isn't made so, and its structure may differ.", "known_errors": "Against PySCF's r²SCAN with all electrons in 11 small molecules, the gradients at In, Ga and Zn were on average 10 to 12% too small with the usual potentials, and 2 to 4% with semicore ones, which free the next s and p shells. With either they were about 4% too small at O, and 3% too large at H. In four cells of amorphous InGaZnO₄, semicore potentials raised In's by 10%, Ga's by 9% and Zn's by 4%. No value here is corrected for that. In five defects' cells with the usual potentials, a cutoff of 600 eV or four k-points moved an element's in r²SCAN by under 1% on average. No larger cell was tried, and no second code has repeated a film.", "lab_check": "Against seven measured couplings of Zn, Ga and O in crystalline oxides and hydroxides, r²SCAN's median miss was 20%, which misses our bar of 15%, LAK's 20% and HSE06's 18%. r²SCAN's were 20 to 26% too small at three Ga, 43% at the one Zn, and up to 17% too large at three O. With semicore potentials, which we tried afterwards, its median miss was 18%. We found none at In or H, or in a film.", "series": "Quadrupole couplings: added H atoms in amorphous In–Ga–Zn oxide (In:Ga:Zn = 1:4:1)", "cell": {"name": "cell 6, site 131", "atoms_with_no_defect": "In12 Ga48 Zn12 O102", "side_Å": 13.08, "film's_density_g/cm³": 5.53}, "charge": "−1", "hydrogen_is": "a hydroxyl", "atoms_within_4_Å_of_the_defect_or_described_below,_by_their_numbers_in_this_cell,_xyz_in_Å": "H 174: 0.00 0.00 0.00; O 84: 0.70 -0.07 0.67; O 102: -1.84 -0.70 -0.88; O 97: 0.99 -1.30 -1.61; Ga 53: -0.63 -0.80 -2.25; Ga 37: -0.01 -0.72 2.56; In 11: 1.57 1.63 1.47; In 5: 1.55 -2.24 0.30; O 138: -1.45 0.40 2.41; Zn 66: -2.67 -0.10 0.97; O 103: 0.06 -2.36 1.75; In 6: -2.13 2.50 -0.90; O 91: 1.63 0.10 3.02; O 131: -0.62 0.71 -3.36; O 135: 2.58 2.45 -0.10; Ga 51: 0.15 3.13 -1.79; O 72: 0.13 2.84 2.31; O 80: 1.57 2.20 -2.53; O 159: -3.26 1.68 0.57; Ga 23: -3.13 -2.07 -1.02", "about_this_form": ["A wider search in r²SCAN has since found a lower form at this site and charge.", "Its H is bonded as at charge +1, and metals nearby trap the two further electrons. Except in Ga-rich films with no In, such forms nearly always lie over their site's form at +1 in HSE06, even with the Fermi level at the conduction edge.", "The film doesn't go back once this defect is undone, so its changes include a lasting rearrangement."], "nuclei": [{"nucleus": "²H of atom 174", "is": "a hydroxyl's H", "neighbours_(and_how_many_O_each_metal_has)": "nearest O at 0.965 and 2.16 Å; its O has In at 2.08 Å (5 O), Ga at 2.13 Å (5 O), In at 2.36 Å (6 O)", "C_Q_MHz": {"r²SCAN": 0.296, "LAK": 0.297, "HSE06": 0.298}, "η": {"r²SCAN": 0.03, "LAK": 0.03, "HSE06": 0.03}}, {"nucleus": "¹⁷O of atom 84", "is": "a hydroxyl's O", "neighbours_(and_how_many_O_each_metal_has)": "In at 2.08 Å (5 O), Ga at 2.13 Å (5 O), In at 2.36 Å (6 O); H at 0.965 Å", "from_the_defect_Å": 0.97, "in_the_perfect_film": "Ga at 1.87 Å (4 O), In at 2.07 Å (4 O), In at 2.18 Å (5 O)", "moved_from_there_Å": 2.67, "in_the_perfect_film_in_r²SCAN": {"C_Q_MHz": 5.34, "η": 0.72}, "C_Q_MHz": {"r²SCAN": -6.44, "LAK": -6.68, "HSE06": -6.45}, "η": {"r²SCAN": 0.63, "LAK": 0.56, "HSE06": 0.66}}, {"nucleus": "¹¹⁵In of atom 6", "is": "a metal with a share of the trapped electrons", "neighbours": "O at 2.03, 2.14 and 2.19 Å; nearest metal Ga at 2.53 Å", "from_the_defect_Å": 3.4, "in_the_perfect_film": "O at 2.00, 2.07, 2.07 and 2.09 Å; nearest metal Ga at 3.01 Å", "moved_from_there_Å": 0.23, "s_electrons_gained_in_r²SCAN": 0.16, "in_the_perfect_film_in_r²SCAN": {"C_Q_MHz": 189, "η": 0.67}, "C_Q_MHz": {"r²SCAN": -414, "LAK": -422, "HSE06": -440}, "η": {"r²SCAN": 0.71, "LAK": 0.69, "HSE06": 0.69}}, {"nucleus": "⁷¹Ga of atom 51", "is": "a metal with a share of the trapped electrons", "neighbours": "O at 1.85, 1.86 and 1.89 Å; nearest metal In at 2.53 Å", "from_the_defect_Å": 3.61, "in_the_perfect_film": "O at 1.82, 1.85, 1.87 and 1.87 Å; nearest metal In at 3.01 Å", "moved_from_there_Å": 0.29, "s_electrons_gained_in_r²SCAN": 0.07, "in_the_perfect_film_in_r²SCAN": {"C_Q_MHz": 16.2, "η": 0.88}, "C_Q_MHz": {"r²SCAN": -10.4, "LAK": -11.2, "HSE06": -11.0}, "η": {"r²SCAN": 0.66, "LAK": 0.68, "HSE06": 0.64}}], "other_atoms_within_4_Å": {"columns": "the atom (and its neighbours), its distance from the defect in Å, C_Q in MHz in the perfect film in r²SCAN, the same here in r²SCAN, LAK and HSE06, and η here in r²SCAN", "rows": ["O 102 (Ga2Zn) 2.16 4.88 5.17 4.77 5.41 0.31", "O 97 (In2Ga) 2.29 4.75 5.66 5.31 5.86 0.57", "Ga 53 (4 O) 2.47 15.2 10.7 10.8 11.2 0.55", "Ga 37 (5 O, was 4 O) 2.66 20.5 -15.2 -15.3 -15.8 0.92", "In 11 (5 O) 2.70 -284 276 272 290 0.27", "In 5 (6 O, was 5 O) 2.74 -144 -139 -137 -147 0.96", "O 138 (Ga2Zn) 2.84 4.98 6.06 5.69 6.23 0.33", "Zn 66 (4 O) 2.85 -21.9 27.1 27.5 27.6 0.82", "O 103 (InGa2) 2.94 4.47 4.26 3.87 4.54 0.49", "O 91 (InGa2) 3.44 5.16 4.31 4.06 4.44 0.33", "O 131 (Ga3) 3.49 6.00 5.90 5.60 6.06 0.39", "O 135 (InGa2) 3.56 4.22 4.37 4.05 4.60 0.49", "O 72 (In2Ga) 3.67 4.68 4.10 3.78 4.31 0.36", "O 80 (Ga3) 3.70 5.43 5.45 5.05 5.71 0.30", "O 159 (InGaZn) 3.71 5.35 5.00 4.66 5.20 0.28", "Ga 23 (4 O) 3.89 -14.9 14.9 14.9 15.5 0.85"]}, "run_times": ["r²SCAN ground state, with core levels and field gradients, in VASP, 2 runs (174 to 175 atoms): 579 to 870 s each on 16 vCPUs (AMD EPYC, Intel Xeon).", "LAK ground state, with core levels and field gradients, in VASP (175 atoms): 771 s on 16 vCPUs (AMD EPYC).", "HSE06 ground state, with core levels and field gradients, in VASP (175 atoms): 2,559 s on 16 vCPUs (AMD EPYC)."]}